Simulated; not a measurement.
{"formula": "La2WO6", "space_group": "P2_12_12_1", "property": "phonon spectrum", "method": {"name": "harmonic phonons by finite displacements in r²SCAN", "program": "The DFT code for the forces and phonopy 4.13 for the interpolation, with our own scripts for the force constants and sums", "known_error": "In our tests of r²SCAN on insulators without moments, the highest optical frequency at Γ, without any longitudinal shift, was typically 1.3% from the measured one (91 crystals) and the entropy at 298 K 1.2% (62), with nine in ten within about 6 and 4%, but one soft polar mode was 30% too low."}, "notes": ["The force constants are from frozen waves at 8 distinct wavevectors, on a superlattice that is at least 10 Å across.", "The LO–TO splitting is from Born charges and ε∞ found by perturbation theory with r²SCAN.", "The optical frequencies at Γ are without the shift of the longitudinal modes.", "The sums over the modes are given whether or not the crystal survives to each temperature, and leave out anharmonicity and thermal expansion.", "An instability between the calculated wavevectors could be missed, as could a weak one to a uniform strain.", "The Debye temperature is that of a Debye spectrum with the same mean frequency, and can lie far from the usual one, which rests on the sound waves.", "The dispersion's lines are in the reciprocal axes of the conventional cell, and run from Γ up to the wave that doubles the primitive cell. A point with * is interpolated, which is least sure for the lowest branches, and can make a real mode imaginary. At ζ = 0 the longitudinal modes have their shift for that direction. Only the lowest and the highest modes are listed, and … stands for the rest.", "Wavevectors q are in the reciprocal axes of the conventional cell.", "The values leave out spin–orbit coupling.", "The remaining notes are on the crystal's structure and ground state.", "A crystal with this formula and space group has been made, but this one began from another, predicted structure, and needn't have the same arrangement of atoms.", "In a wide-gap oxide of Ti, V, Nb, Ta, Mo or W, the gap in r²SCAN is typically 0 to 15% below the measured edge of absorption, by our tests."], "structure": {"cell": {"a": 5.473, "b": 9.418, "c": 10.378}, "sites": [["La", "4a", 0.0276, 0.1051, 0.4583], ["La", "4a", 0.0241, 0.2202, 0.8657], ["W", "4a", 0.0413, 0.4963, 0.3555], ["O", "4a", 0.0647, 0.8527, 0.0211], ["O", "4a", 0.1727, 0.9513, 0.2771], ["O", "4a", 0.1803, 0.6343, 0.2455], ["O", "4a", 0.2041, 0.6359, 0.8245], ["O", "4a", 0.2151, 0.1099, 0.0606], ["O", "4a", 0.2526, 0.5884, 0.4897]], "relaxed_in": "r²SCAN", "starting_structure": "a calculated one from the Alexandria database"}, "values": {"has_imaginary_modes": false, "highest_frequency_cm-1": 819, "optical_frequencies_at_gamma_cm-1": [55, 63, 70, 72, 74, 85, 87, 92, 92, 93, 97, 99, 103, 107, 110, 117, 119, 121, 126, 132, 133, 137, 139, 146, 149, 154, 156, 157, 160, 162, 167, 168, 169, 174, 181, 184, 196, 202, 211, 211, 225, 226, 231, 232, 239, 264, 265, 268, 270, 272, 275, 275, 278, 293, 300, 301, 312, 320, 323, 328, 331, 340, 341, 345, 364, 370, 389, 403, 416, 418, 434, 443, 450, 471, 477, 478, 478, 483, 486, 509, 511, 518, 530, 531, 538, 550, 551, 554, 557, 563, 584, 590, 594, 600, 606, 615, 640, 645, 665, 686, 706, 804, 806, 811, 817], "highest_longitudinal_frequency_at_gamma_cm-1": 819, "frequencies_at_zone_boundary_cm-1": {"q = (0, 0, 1/2)": [38, 38, 41, 41, 75, 75, 76, 76, 80, 80, 89, 89, 96, 96, 102, 102, 107, 107, 120, 120, 126, 126, 129, 129, 135, 135, 144, 144, 148, 148, 158, 158, 164, 164, 171, 171, 185, 185, 196, 196, 207, 207, 219, 219, 226, 226, 242, 242, 264, 264, 271, 271, 274, 274, 279, 279, 296, 296, 304, 304, 325, 325, 329, 329, 341, 341, 376, 376, 394, 394, 405, 405, 434, 434, 464, 464, 475, 475, 480, 480, 492, 492, 509, 509, 524, 524, 546, 546, 547, 547, 559, 559, 578, 578, 596, 596, 606, 606, 639, 639, 668, 668, 709, 709, 808, 808, 818, 818], "q = (0, 1/2, 0)": [39, 39, 47, 47, 70, 70, 73, 73, 80, 80, 89, 89, 98, 98, 107, 107, 109, 109, 115, 115, 123, 123, 131, 131, 142, 142, 145, 145, 152, 152, 161, 161, 164, 164, 173, 173, 182, 182, 192, 192, 206, 206, 217, 217, 226, 226, 238, 238, 263, 263, 265, 265, 276, 276, 280, 280, 295, 295, 306, 306, 326, 326, 332, 332, 351, 351, 356, 356, 374, 374, 425, 425, 439, 439, 454, 454, 468, 468, 485, 485, 492, 492, 512, 512, 526, 526, 536, 536, 543, 543, 565, 565, 586, 586, 590, 590, 612, 612, 649, 649, 678, 678, 699, 699, 805, 805, 814, 814], "q = (1/2, 0, 0)": [51, 51, 67, 67, 72, 72, 73, 73, 81, 81, 85, 85, 94, 94, 98, 98, 103, 103, 116, 116, 127, 127, 131, 131, 140, 140, 144, 144, 148, 148, 156, 156, 163, 163, 172, 172, 177, 177, 182, 182, 215, 215, 221, 221, 226, 226, 243, 243, 260, 260, 264, 264, 280, 280, 295, 295, 304, 304, 318, 318, 340, 340, 349, 349, 375, 375, 381, 381, 396, 396, 414, 414, 430, 430, 443, 443, 453, 453, 469, 469, 482, 482, 513, 513, 520, 520, 527, 527, 551, 551, 562, 562, 573, 573, 591, 591, 614, 614, 629, 629, 690, 690, 712, 712, 803, 803, 807, 807], "q = (0, 1/2, 1/2)": [53, 53, 55, 55, 64, 64, 66, 66, 90, 90, 91, 91, 99, 99, 101, 101, 111, 111, 116, 116, 124, 124, 129, 129, 138, 138, 140, 140, 151, 151, 153, 153, 164, 164, 174, 174, 187, 187, 194, 194, 205, 205, 217, 217, 226, 226, 239, 239, 263, 263, 270, 270, 275, 275, 277, 277, 298, 298, 302, 302, 328, 328, 330, 330, 355, 355, 355, 355, 391, 391, 412, 412, 440, 440, 453, 453, 474, 474, 485, 485, 495, 495, 508, 508, 532, 532, 533, 533, 546, 546, 558, 558, 579, 579, 593, 593, 616, 616, 645, 645, 679, 679, 695, 695, 808, 808, 813, 813], "q = (1/2, 1/2, 0)": [54, 54, 61, 61, 71, 71, 78, 78, 81, 81, 85, 85, 92, 92, 96, 96, 111, 111, 114, 114, 126, 126, 129, 129, 142, 142, 142, 142, 148, 148, 157, 157, 164, 164, 171, 171, 172, 172, 177, 177, 221, 221, 222, 222, 228, 228, 243, 243, 257, 257, 260, 260, 284, 284, 296, 296, 309, 309, 314, 314, 343, 343, 349, 349, 370, 370, 384, 384, 398, 398, 406, 406, 432, 432, 439, 439, 460, 460, 472, 472, 481, 481, 514, 514, 519, 519, 521, 521, 562, 562, 562, 562, 570, 570, 587, 587, 616, 616, 623, 623, 697, 697, 706, 706, 803, 803, 806, 806], "q = (1/2, 0, 1/2)": [56, 56, 61, 61, 72, 72, 73, 73, 84, 84, 87, 87, 94, 94, 97, 97, 103, 103, 115, 115, 130, 130, 133, 133, 139, 139, 144, 144, 146, 146, 156, 156, 160, 160, 173, 173, 175, 175, 181, 181, 219, 219, 220, 220, 227, 227, 239, 239, 260, 260, 262, 262, 284, 284, 297, 297, 300, 300, 313, 313, 341, 341, 351, 351, 371, 371, 379, 379, 403, 403, 411, 411, 427, 427, 445, 445, 458, 458, 460, 460, 498, 498, 503, 503, 520, 520, 526, 526, 552, 552, 565, 565, 580, 580, 584, 584, 616, 616, 622, 622, 690, 690, 714, 714, 804, 804, 806, 806], "q = (1/2, 1/2, 1/2)": [59, 59, 59, 59, 70, 70, 70, 70, 87, 87, 87, 87, 100, 100, 100, 100, 108, 108, 108, 108, 129, 129, 129, 129, 140, 140, 140, 140, 152, 152, 152, 152, 165, 165, 165, 165, 176, 176, 176, 176, 222, 222, 222, 222, 234, 234, 234, 234, 258, 258, 258, 258, 293, 293, 293, 293, 306, 306, 306, 306, 347, 347, 347, 347, 375, 375, 375, 375, 403, 403, 403, 403, 435, 435, 435, 435, 463, 463, 463, 463, 501, 501, 501, 501, 520, 520, 520, 520, 562, 562, 562, 562, 581, 581, 581, 581, 617, 617, 617, 617, 702, 702, 702, 702, 805, 805, 805, 805]}, "dispersion_cm-1": {"(ζ, 0, 0)": {"ζ = 0": [0, 0, 0, 55, 63, 70, 73, 74, 85, 87, 92, 93, 94, 97, 99, 103, 107, "…", 732, 804, 806, 811, 819], "ζ = 1/4*": [38, 40, 59, 65, 70, 70, 76, 78, 81, 86, 88, 91, 92, 98, 101, "…", 728, 802, 805, 809, 813], "ζ = 1/2": [51, 51, 67, 67, 72, 72, 73, 73, 81, 81, 85, 85, 94, 94, 97, 97, 103, 103, 116, 116, 127, 127, 131, 131, 140, 140, 145, 145, 148, 148, "…", 629, 629, 690, 690, 712, 712, 803, 803, 807, 807]}, "(0, ζ, 0)": {"ζ = 0": [0, 0, 0, 55, 63, 70, 73, 74, 85, 87, 92, 92, 93, 97, 103, 103, 107, "…", 706, 804, 806, 813, 817], "ζ = 1/4*": [21, 25, 43, 52, 65, 65, 72, 73, 79, 87, 93, 95, 96, 99, 101, "…", 702, 804, 806, 813, 816], "ζ = 1/2": [39, 39, 47, 47, 70, 70, 73, 73, 80, 80, 89, 89, 98, 98, 107, 107, 109, 109, 115, 115, 123, 123, 131, 131, 142, 142, 145, 145, 152, 152, "…", 649, 649, 678, 678, 699, 699, 805, 805, 814, 814]}, "(0, 0, ζ)": {"ζ = 0": [0, 0, 0, 55, 64, 70, 73, 74, 85, 91, 92, 92, 93, 97, 99, 103, 107, "…", 712, 806, 811, 817, 819], "ζ = 1/4*": [20, 21, 40, 55, 60, 65, 75, 76, 88, 89, 91, 93, 93, 99, 99, "…", 712, 807, 810, 817, 818], "ζ = 1/2": [38, 38, 41, 41, 75, 75, 76, 76, 79, 79, 89, 89, 96, 96, 102, 102, 107, 107, 120, 120, 126, 126, 129, 129, 135, 135, 144, 144, 148, 148, "…", 639, 639, 668, 668, 709, 709, 808, 808, 818, 818]}}, "density_of_states": {"bin_width_cm-1": 50, "percent_of_modes": [1, 12, 13, 10, 7, 8, 7, 5, 5, 6, 6, 7, 4, 2, 2, 0, 4]}, "mean_frequency_cm-1": 326, "mean_frequency_by_element_cm-1": {"La": 133, "W": 188, "O": 414}, "debye_temperature_of_the_mean_frequency_K": 626, "widest_gap_cm-1": 69, "branch_groups": [{"branches": 104, "range_cm-1": [0, 732], "kinetic_energy_percent": {"O": 65, "La": 23, "W": 12}}, {"branches": 4, "range_cm-1": [801, 819], "kinetic_energy_percent": {"O": 99}}], "zero_point_energy_meV_per_atom": 60.6, "vibrational_free_energy_meV_per_atom": {"50 K": 60, "100 K": 58, "200 K": 46, "298 K": 27, "600 K": -70, "1000 K": -255}, "vibrational_entropy_J_per_K_mol_atoms": {"50 K": 2.1, "100 K": 6.8, "200 K": 15.6, "298 K": 22.8, "600 K": 38.0, "1000 K": 50.2}, "isochoric_heat_capacity_J_per_K_mol_atoms": {"50 K": 4.2, "100 K": 9.4, "200 K": 16.2, "298 K": 19.7, "600 K": 23.3, "1000 K": 24.3}, "isochoric_specific_heat_at_298_K_J_per_g_K": 0.318, "mean_on_site_force_constant_N_per_m": {"La": 186, "W": 617, "O": 195}, "rms_displacement_along_one_axis_at_298_K_Å": {"La": 0.077, "W": 0.067, "O": 0.096}, "rms_displacement_along_one_axis_at_0_K_Å": {"La": 0.034, "W": 0.028, "O": 0.059}, "rms_displacement_by_axis_at_298_K_Å": {"La": {"a": 0.077, "b": 0.077, "c": 0.076}, "W": {"a": 0.065, "b": 0.068, "c": 0.067}, "O": {"a": 0.097, "b": 0.098, "c": 0.093}}}, "measured": ["Measured on La2WO6 (phase not stated): standard entropy 192 J/(mol K).", "Measured on La2WO6 (phase not stated): standard entropy 192 J/(mol K), or 21.3 J/(K·mol of atoms)."], "ground_state": {"method": "r²SCAN", "program": "dft", "energy_above_hull_meV_per_atom": 0, "magnetic_order": "none"}, "notes_on_the_results": {"notes": ["The zone's boundary is listed only where a wave doubles the cell. The softest mode there has 53% of its kinetic energy on La, 32% on W and 14% on O, and moves the atoms mostly along b."]}, "run_times": {"this_property": ["r²SCAN single point (36 atoms, 32 k-points): 73 s on 4 vCPUs (Intel Xeon).", "r²SCAN single point, 246 runs: from 12 s (36 atoms, 32 k-points) to 2.1 min (72 atoms, 16 k-points) on 16 vCPUs, summing to 3.3 h.", "r²SCAN DFPT permittivity and Born charges with their ground state (36 atoms, 24 k-points, further k-points of its own for the field's response): 52 s on 16 vCPUs (Intel Xeon).", "phonopy, phonon spectrum and thermal properties from given force constants (36 atoms): 15 s on 4 vCPUs (Intel Xeon).", "phonopy, phonon density of states from given force constants (36 atoms): 3 s on 4 vCPUs (Intel Xeon).", "phonopy, phonon dispersion from given force constants (36 atoms): 3 s on 4 vCPUs (Intel Xeon).", "Together these used 53 vCPU-hours."]}}